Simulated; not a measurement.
{"formula": "Tl3Nd2YTe6", "space_group": "C2/m", "property": "refractive index and optical absorption", "method": {"name": "r²SCAN+rVV10 by independent particles, moved to HSE06's gap, without excitons, local fields, phonons or spin–orbit coupling", "program": "our DFT code", "known_error": "We have no test with 4f electrons held in the core, and in our tests on 54 other crystals with direct gaps over 1.2 eV, it missed the refractive index measured below the gap by 3% on average."}, "notes": ["If p, d or f levels of Tl and Te form a band edge, spin–orbit coupling mixes them, which can brighten a weak or forbidden transition, though not one that parity forbids. The 4f electrons of Nd are held in the core, so every transition from or to them is missing, and the real crystal can absorb light below these onsets.", "The onsets share the error of HSE06's gap. In our tests on six semiconductors with 4f electrons in the core, HSE06's gap was narrower than the measured one, mostly an edge of absorption, by 0.35 eV on average and by up to 0.6.", "Coordinates of k are in the reciprocal axes of the conventional cell.", "The remaining notes are on the crystal's structure and ground state.", "Nd is calculated as trivalent, with its 4f electrons held in the core, so their moment and levels are left out. Its PAW file is pslibrary's, regenerated with an added f projector that was set by agreement with VASP.", "Without spin–orbit coupling, a narrow gap in r²SCAN+rVV10 of a compound of Sb, Te, Hg or Tl can be too wide as well as too narrow.", "With spin–orbit coupling a gap in r²SCAN+rVV10 is usually too narrow, so it needn't be nearer the real one than the gap without.", "The ground state's values with spin–orbit coupling are our DFT code's without it, plus the changes that VASP finds in r²SCAN, since our DFT code can't add it with our PAW files that hold 4f electrons in the core."], "caution": "Some of these results are doubtful; see the notes after them.", "structure": {"cell": {"a": 7.78, "b": 13.473, "c": 8.485, "beta": 107.79}, "sites": [["Tl", "2a", 0, 0, 0], ["Tl", "4g", 0, 0.3309, 0], ["Nd", "4h", 0, 0.1663, 0.5], ["Y", "2d", 0, 0.5, 0.5], ["Te", "4i", 0.2481, 0, 0.7225], ["Te", "8j", 0.2363, 0.3369, 0.7201]], "relaxed_in": "r²SCAN+rVV10", "starting_structure": "a calculated one from the Alexandria database"}, "values": {"refractive_index_at_long_wavelengths": 3.0, "electronic_permittivity": 8.97, "refractive_index_at_589_nm": 3.53, "refractive_index_at_589_nm_by_polarisation": {"along b": 3.52, "along a": 3.52, "perpendicular to the ab plane": 3.55}, "birefringence_at_long_wavelengths": 0.035, "birefringence_at_589_nm": 0.03, "abbe_number": null, "onset_of_direct_absorption_at_1_per_μm_eV": 2.23, "onset_above_band_gap_eV": 1.28, "onset_of_direct_absorption_at_10_per_μm_eV": 2.77, "direct_absorption_at_589_nm_per_μm": 0.12, "efficiency_of_an_ideal_solar_cell_0.5_μm_thick_by_direct_absorption_percent": 6.1}, "ground_state": {"method": "r²SCAN+rVV10", "program": "our DFT code", "energy_above_hull_meV_per_atom": 2, "magnetic_order_without_4f_moments": "none"}, "notes_on_the_results": {"notes": ["Every transition is moved up by 0.28 eV, which makes the least direct gap 1.77 eV, as in HSE06. The band gap in HSE06 is 0.95 eV, and without phonons nothing is absorbed between the two.", "The transition across r²SCAN+rVV10's least direct gap, at the zone-boundary point k = (0, 0, 0.5), is weak: its Kane energy 2|p|²/m is 0.02 eV, as a mean over polarisations. That is summed over the 2 transitions within about 0.03 eV of the lowest. The first transition at that point whose mean Kane energy is 1 eV or more lies 1.00 eV higher.", "Direct absorption that is under 1 per μm, but can still matter in a thick piece, begins at the least direct gap of 1.77 eV.", "The polarisations' onsets lie close together: their spread, from where one reaches 1 per μm to where all do, is 0.03 eV.", "Up to 9 eV, the mean ε₂, smoothed by 0.1 eV, has peaks of 13 at 3.1 eV and 19 at 4.4 eV.", "Light of 589 nm lies above the direct gap, so the index there is the real part of a complex one, which we haven't tested and which can change fast with the wavelength. The mean index rises by 0.5557 from 656 to 486 nm, for an Abbe number of 4.6, which doesn't count, since the crystal absorbs at or near those wavelengths.", "Sunlight (AM1.5G) offers 50.9 mA/cm² above the band gap of 0.95 eV, of which a film 500 nm thick on a mirror, with no reflection at its front, absorbs 10.6 by direct transitions. With only the radiative loss of a perfect absorber with that gap, a film's efficiency would be 6.1%. With so indirect a gap a real film also absorbs with a phonon's help, as silicon does, and could be far more efficient.", "Spin–orbit coupling, which is left out, narrows the least direct gap by an estimated 0.18 eV, and may move the onsets by as much. The absorption at 589 nm could then be much stronger.", "The remaining notes are on the crystal's structure and ground state.", "The ground state's band edges weren't searched for again with spin–orbit coupling, so its gap with that may be too wide."]}, "run_times": {"this_property": ["Our DFT code, HSE06 single point with band energies (12 atoms, 36 k-points, bands at 4 k-points): 2.5 min on 32 vCPUs (Intel Xeon).", "Our DFT code, r²SCAN+rVV10 single point with independent-particle optics (12 atoms, 100 k-points, 172 bands, k·p interpolation between the k-points): 67 s on 16 vCPUs (Intel Xeon).", "Our DFT code, r²SCAN+rVV10 single point with independent-particle optics (12 atoms, 100 k-points, 1 k-point for the optics, 36 empty bands): 33 s on 16 vCPUs (Intel Xeon).", "Together these used 1.8 vCPU-hours."]}}